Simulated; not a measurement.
{"formula": "Ce2SCl4", "space_group": "C2/c", "property": "electric field gradients and quadrupole couplings", "method": {"name": "r²SCAN+U (U = 1 eV on Ce)", "program": "dft", "known_error": "In our tests on 74 crystals, none a known magnet or with a U, 83 quadrupole couplings lay typically 10% from the measured ones, but small ones can be far off, and in four salts with nearly degenerate d orbitals Fe's Mössbauer splittings were mostly 1.6 to 3 times too large."}, "notes": ["The gradients are for atoms at rest. Vzz is the tensor's principal value of largest size. A coupling is the size of eQVzz/h, for the isotope's tabulated quadrupole moment Q (Stone, IAEA, INDC(NDS)-0833, 2021). A site's number counts its element's sites in the structure's order.", "Spin–orbit coupling is left out, which can move the gradients at and beside Ce. In our tests it moved some heavy elements' by next to nothing, and Bi's in Bi₂Se₃ by over half.", "The gradients are those of the magnetic state, whose order, uneven filling of the orbitals or slight distortion can give a site a gradient or an asymmetry that the structure's symmetry forbids. Where it makes a site's atoms differ, the largest is given. An NQR line leaves out the hyperfine field of that order, which would split it.", "The remaining notes are on the crystal's structure and ground state.", "In our tests on UO₂, CeO₂ and CeF₃, the gap in r²SCAN+U was about 1 to 3 eV too narrow (against the measured gaps in Chen and Kaltsoyannis, J. Phys. Chem. C 126, 11426, 2022; Lukens et al., Chemical Science, 2023; and Itoh et al., Journal of Luminescence, 2009).", "r²SCAN+U can choose the wrong magnetic order, or give one to a crystal that really has none."], "caution": "Some of these results are doubtful; see the notes after them.", "structure": {"cell": {"a": 15.459, "b": 6.572, "c": 7.22, "beta": 97.95}, "sites": [["Ce", "8f", 0.1068, 0.2088, 0.077], ["S", "4e", 0, 0.9333, 0.25], ["Cl", "8f", 0.087, 0.3891, 0.4264], ["Cl", "8f", 0.2216, 0.0762, 0.8223]], "relaxed_in": "r²SCAN+U (U = 1 eV on Ce)", "starting_structure": "a calculated one, made by putting other elements into a structure from the Materials Project or the Crystallography Open Database and relaxing it with the learned potential PET-OMat"}, "values": {"sites": {"Ce": {"Vzz_1e21_V_per_m2": null}, "S": {"Vzz_1e21_V_per_m2": 1.39, "asymmetry": 0.43, "isotope": "33S", "quadrupole_coupling_size_MHz": 2.33, "highest_NQR_line_MHz": 1.2}, "Cl1": {"Vzz_1e21_V_per_m2": 4.79, "asymmetry": 0.93, "Vzz_axis": "at 32° to its shortest bond (to Ce)", "isotope": "35Cl", "quadrupole_coupling_size_MHz": 9.46, "highest_NQR_line_MHz": 5.37}, "Cl2": {"Vzz_1e21_V_per_m2": -6.26, "asymmetry": 0.56, "Vzz_axis": "at 86° to its shortest bond (to Ce)", "isotope": "35Cl", "quadrupole_coupling_size_MHz": 12.4, "highest_NQR_line_MHz": 6.49}}}, "ground_state": {"method": "r²SCAN+U", "program": "dft", "energy_above_hull_meV_per_atom": 5, "magnetic_order": "ferromagnetic", "kind_of_order_is_decided_in_this_method": false}, "notes_on_the_results": {"notes": ["In 10²¹ V/m², Vzz comes out as +6.25 (asymmetry 0.61) at Ce. That isn't given as a value, since the f shell may be partly filled, and this calculation can't be relied on for which of its orbitals are filled.", "By Löwdin's projections, Cl1's p orbital along the axis of Vzz holds 1.75 electrons, and the two across it 1.85 each on average; Cl2's p orbital along the axis of Vzz holds 1.90 electrons, and the two across it 1.78 each on average. These counts move charge from anions to cations, so they compare only between sites with like neighbours, and to about 0.03 electron. In our tests an imbalance of under 0.2 electron followed the gradient poorly.", "Where the asymmetry is near 1, Vzz's sign and axis say little.", "The remaining notes are on the crystal's structure and ground state.", "The magnetic order is undecided, since the lowest states are too close to rank with confidence.", "The electrons with a U may settle in several states, and this is the lowest that a search found in this cell."]}, "run_times": {"this_property": ["r²SCAN+U single point with electric field gradients (14 atoms, 120 k-points, spin-polarised): 79 s on 16 vCPUs (Intel Xeon).", "r²SCAN+U single point (14 atoms, 120 k-points, spin-polarised): 75 s on 16 vCPUs (Intel Xeon).", "Together these used 41 vCPU-minutes."]}}